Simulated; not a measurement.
{"formula": "K2SrSnSe4", "space_group": "I-42m", "property": "refractive index and optical absorption", "method": {"name": "r²SCAN+rVV10 by independent particles, moved to HSE06's gap, without excitons, local fields, phonons or spin–orbit coupling", "program": "dft", "known_error": "In our tests on 54 crystals with direct gaps over 1.2 eV, it missed the refractive index measured below the gap by 3% on average, while Abbe numbers were about a quarter too high, and absorption near the edge was often only half the measured."}, "notes": ["The onsets share the error of HSE06's gap. In our tests on 150 semiconductors to which it gave 1 to 4 eV, HSE06 missed the measured gap by 0.3 eV on average, and was up to about 1 eV too narrow in ionic ones.", "The remaining notes are on the crystal's structure and ground state.", "The gap in r²SCAN+rVV10 is typically 20 to 30% too narrow, by our tests."], "caution": "Some of these results are doubtful; see the notes after them.", "values": {"refractive_index_at_long_wavelengths": 2.29, "electronic_permittivity": 5.23, "refractive_index_at_589_nm": 2.46, "refractive_index_at_589_nm_by_polarisation": {"across c": 2.44, "along c": 2.5}, "birefringence_at_long_wavelengths": 0.056, "birefringence_at_589_nm": 0.062, "abbe_number": 8.5, "onset_of_direct_absorption_at_1_per_μm_eV": 2.89, "onset_above_band_gap_eV": 0.13, "onset_of_direct_absorption_at_10_per_μm_eV": 3.22, "direct_absorption_at_589_nm_per_μm": 0, "efficiency_of_an_ideal_solar_cell_0.5_μm_thick_by_direct_absorption_percent": 5.6}, "structure": {"cell": {"a": 7.902, "c": 7.534}, "sites": [["K", "4c", 0, 0.5, 0], ["Sr", "2a", 0, 0, 0], ["Sn", "2b", 0, 0, 0.5], ["Se", "8i", 0.1845, 0.1845, 0.2992]], "relaxed_in": "r²SCAN+rVV10", "starting_structure": "a calculated one, made by putting other elements into a structure from the Materials Project or the Crystallography Open Database and relaxing it with the learned potential PET-OMat"}, "ground_state": {"method": "r²SCAN+rVV10", "program": "dft", "energy_above_hull_meV_per_atom": 19, "magnetic_order": "none"}, "notes_on_the_results": {"notes": ["Every transition is moved up by 0.48 eV, which makes the least direct gap 2.87 eV, as in HSE06. The band gap in HSE06 is 2.76 eV, and without phonons nothing is absorbed between the two.", "The transition across r²SCAN+rVV10's least direct gap, at Γ, is allowed: its Kane energy 2|p|²/m is 4.37 eV, as a mean over polarisations (6.6 across c and 0.00 along c). That is summed over the 2 transitions within about 0.03 eV of the lowest. Another strong transition lies only 0.06 eV higher, and isn't counted.", "The polarisations' onsets lie close together: their spread, from where one reaches 1 per μm to where all do, is 0.05 eV.", "Up to 10 eV, the mean ε₂, smoothed by 0.1 eV, has peaks of 6.5 at 3.6 eV, 1.7 at 4.4 eV and 9.9 at 5.8 eV.", "Sunlight (AM1.5G) offers 3.5 mA/cm² above the band gap of 2.76 eV, of which a film 500 nm thick on a mirror, with no reflection at its front, absorbs 2.5 by direct transitions. With only the radiative loss of a perfect absorber with that gap, a film's efficiency would be 5.6%.", "Spin–orbit coupling, which is left out, narrows the least direct gap by 0.15 eV, and may move the onsets by as much. The Abbe number would be lower, with the edge so near to blue light."]}, "run_times": {"this_property": ["HSE06 single point with band energies (8 atoms, 45 k-points, bands at 6 k-points): 28 s on 16 vCPUs (Intel Xeon).", "r²SCAN+rVV10 single point with independent-particle optics (8 atoms, 72 k-points, 36-point k-mesh for the optics, 100 bands, k·p interpolation between the k-points): 68 s on 4 vCPUs (Intel Xeon).", "r²SCAN+rVV10 single point with independent-particle optics (8 atoms, 72 k-points, 1 k-point for the optics, 21 empty bands): 35 s on 4 vCPUs (Intel Xeon).", "Together these used 14 vCPU-minutes."]}}